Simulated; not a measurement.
{"formula": "HfOS", "space_group": "P2_13", "property": "point defect", "of": {"defect": "Cl on O's site"}, "method": {"name": "HSE06 supercell at one k-point, with the atoms held where r²SCAN left them after a search in PBEsol, and corrected for its size", "program": "VASP 6.6.1, with our DFT code for the band gap and the permittivities, and pydefect 0.10.1 for the correction", "known_error": "Twenty donors' levels were 0.13 eV from measured ones on average, but the eight deeper than 0.1 eV were 0.3 off and the worst 1.2."}, "notes": ["Only the nearest neighbours are listed, so longer bonds may be left out.", "The remaining notes are on the crystal's structure and ground state.", "The gap in r²SCAN is typically 20 to 30% too narrow, by our tests.", "With spin–orbit coupling a gap in r²SCAN is usually too narrow, so it needn't be nearer the real one than the gap without."], "caution": "Some of these results are doubtful; see the notes after them.", "values": {"host_band_gap_eV": 4.01, "stable_charges": [1, 0], "transition_levels": [{"charges": "+1/0", "above_valence_band_eV": null, "below_conduction_band_eV": null}]}, "structure": {"cell": {"a": 5.681}, "sites": [["Hf", "4a", 0.32, 0.32, 0.32], ["O", "4a", 0.9048, 0.9048, 0.9048], ["S", "4a", 0.5812, 0.5812, 0.5812]], "relaxed_in": "r²SCAN", "starting_structure": "a calculated one from the Materials Project"}, "ground_state": {"method": "r²SCAN", "program": "our DFT code", "energy_above_hull_meV_per_atom": 0, "magnetic_order": "none"}, "notes_on_the_results": {"notes": ["Charges from +1 to −3 were calculated, in a supercell of 48 atoms whose images lie 9.8 Å apart. There, at one mean-value k-point, away from Γ, VASP relaxed 15 defect structures with PBEsol, and then, with r²SCAN, the best at each charge that the defect held. A relaxation stops, often at its first step in the second functional, once it is predicted to gain under 4 meV more in the first or 8 meV in the second, and that gain is counted. One that runs out of steps may have up to 50 meV left. The size correction (after Kumagai and Oba) uses a static permittivity of 15.4.", "VASP then ran HSE06 on three of the defect's structures and on the perfect cell, with the atoms held. Those are the states that were stable in r²SCAN or might become so, and the hybrid hasn't tested any other charge. The valence-band top is the perfect cell's highest level, moved by r²SCAN's step from its k-point to the true top, and the gap of 4.0 eV is HSE06's by our DFT code. These values leave out spin–orbit coupling, which narrows the ground state's gap by 0.11 eV.", "A carrier is widely spread in the hybrid. In so small a cell its exchange with itself and the size correction then make its level too deep, so that isn't settled.", "As the Fermi level rises through the gap, the defect's charge goes from +1 to 0. (+1/0) isn't settled, and came out 3.53 eV above the valence-band top and 0.48 eV below the conduction-band bottom. No negative state was found to be stable in the gap.", "Counting from the valence-band top, the study from r²SCAN's energies, in the same gap, has (+1/0) at 3.73 eV.", "At a charge of +1, it has 3 Hf at 2.44 Å and 3 S at 2.93 Å, where O had 3 Hf at 2.08 Å and 3 S at 2.94 Å. At a charge of 0, with one unpaired electron and 43% of the atoms' spin on three Hf, it has 3 Hf at 2.44 Å and 3 S at 2.91 Å, where O had 3 Hf at 2.08 Å and 3 S at 2.94 Å.", "At a charge of 0 a carrier has a wide orbital, which in so small a cell gains up to 0.18 eV too much by exchange with itself, so it may be bound that much less.", "At a charge of −1 the extra electrons spread widely from each of the search's usual starting structures that settled in PBEsol, whose conduction band lies too low. So three distorted starting structures were relaxed again at a k-point where that band lies 0.42 eV higher. The lowest structure that kept those electrons localised gave no such state back at the usual k-point, with its atoms held. A DX centre isn't ruled out.", "HSE06 often makes so wide a gap too narrow, by a few tenths of an eV or, in the widest, by over 2 eV, so levels may lie further from one edge or both than is given, and one just inside the true gap may be missed.", "The remaining notes are on the crystal's structure and ground state.", "Learned potentials relaxed some other structures of this formula and put them higher, and DFT didn't calculate them, so one may still be lower."]}, "run_times": {"this_property": ["Our DFT code, r²SCAN single point (12 atoms, 54 k-points): 14 s on 4 vCPUs (Intel Xeon).", "Our DFT code, HSE06 single point with band energies (12 atoms, 32 k-points, bands at 2 k-points): 25 s on 16 vCPUs (AMD EPYC).", "Our DFT code, r²SCAN single point with band energies (12 atoms, 5×5×5 k-mesh, bands at 4 k-points): 9 s on 4 vCPUs (AMD EPYC).", "Our DFT code, r²SCAN DFPT Γ-point phonons, permittivity and Born charges with their ground state (12 atoms, 54 k-points, further k-points of its own for the field's response): 19 s on 16 vCPUs (AMD EPYC).", "pydefect, finite-size charge corrections, 21 runs: 2 to 4 s each on 4 vCPUs, summing to 70 s.", "Its runs, timed or not, include those on the perfect crystal, and the semilocal search for the defect's structures."]}}